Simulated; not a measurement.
{"formula": "Mn5Si3O12", "space_group": "I4_1/a", "property": "the thermal expansion, the Grüneisen parameter, and the volume and bulk modulus when warm", "method": {"name": "quasi-harmonic phonons, starting from the crystal as relaxed in r²SCAN+U (U = 1.7 eV on Mn)", "program": "The DFT code; the learned potential PET-OMat", "settings": {"functional": "r2SCAN+U", "axes": false}, "run_in": "r²SCAN+U", "by_quantity": ["bulk modulus: r²SCAN+U, Reuss's bound at 300 K", "Grüneisen parameter: r²SCAN+U, quasi-harmonic to first order, at 300 K", "heat capacity: r²SCAN+U, quasi-harmonic to first order, at constant pressure, with the electrons' part, if any, at 300 K", "linear thermal expansion: r²SCAN+U, quasi-harmonic to first order, at 300 K; a mean over directions", "mean linear thermal expansion: r²SCAN+U, quasi-harmonic to first order; a mean over directions"], "in_general": "Phonons at a few wavevectors are calculated with the crystal pulled and pushed, after relaxing it in the chosen functional. Grüneisen's relation gives the expansion, at the volume of 0 K. Further anharmonicity and magnetic disorder are left out. For 50 simple crystals at 300 K, PBEsol and r²SCAN were typically 5–10% off measurement, and one time in ten a quarter off (Adachi, 2009; Corruccini and Gniewek, 1961; others). The DFT code gives the forces and stresses. Our own scripts take the compliance and the phonons by finite differences, and sum over the modes. Learned potentials, on structures that they relaxed, usually guide the choice of wavevectors and swelling.", "caveats": ["Learned potentials only chose its wavevectors and screened its stability.", "Here the full approximation takes each frequency as a straight line in the strain. In our test on seven cubic crystals, a fifth to a third of its rise over the first-order value came from that simplification.", "This first-order formula was chosen here over the full quasi-harmonic one because it matched measured expansions better, and this crystal may have been among those compared."]}, "structure": {"origin_choice": 2, "cell": {"a": 11.811, "c": 11.895}, "sites": [["Mn", "8c", 0, 0, 0], ["Mn", "8d", 0, 0, 0.5], ["Mn", "8e", 0, 0.25, 0.3722], ["Mn", "16f", 0.126, 0.0019, 0.7512], ["Si", "4a", 0, 0.25, 0.125], ["Si", "4b", 0, 0.25, 0.625], ["Si", "16f", 0.1244, 0.4956, 0.7598], ["O", "16f", 0.035, 0.0495, 0.33], ["O", "16f", 0.0362, 0.4421, 0.8535], ["O", "16f", 0.0466, 0.153, 0.0385], ["O", "16f", 0.0532, 0.3426, 0.5354], ["O", "16f", 0.1485, 0.0409, 0.5444], ["O", "16f", 0.1677, 0.4676, 0.0624]], "relaxed_in": "r²SCAN+U (U = 1.7 eV on Mn)", "starting_structure": "a measured one from the Crystallography Open Database"}, "values": {"mean_linear_thermal_expansion_at_300_K_by_r²SCAN+U_in_10⁻⁶/K": 9.6, "mean_linear_thermal_expansion_from_300_to_1000_K_by_r²SCAN+U_in_10⁻⁶/K": 11.0, "mean_Grüneisen_parameter_at_300_K_by_r²SCAN+U": 1.54, "thermal_pressure_coefficient_at_300_K_by_r²SCAN+U_in_MPa/K": 4.33, "Reuss_bulk_modulus_at_300_K_by_r²SCAN+U_in_GPa": "147.0 (and 155.9 at 0 K without vibrations)", "heat_capacity_at_constant_pressure_at_300_K_by_r²SCAN+U_in_J/(K·mol_of_atoms)": 17.9, "volume_at_300_K_with_vibrations_by_r²SCAN+U_in_Å³_per_atom": "10.51 (and 10.37 without them)", "mean_linear_thermal_expansion_at_300_K_in_the_full_quasi-harmonic_approximation_by_r²SCAN+U_in_10⁻⁶/K": 10.2, "share_of_the_positive_part_of_the_expansion_at_300_K_that_modes_with_a_negative_Grüneisen_parameter_cancel_by_r²SCAN+U_in_%": 0}, "notes_on_the_results": {"notes": ["Thermal expansion, quasi-harmonic to first order, in the DFT code with r²SCAN+U. The phonons are frozen waves at one special wavevector, in a supercell of 160 atoms, with the crystal pulled and pushed by up to 0.8%. The wavevectors were chosen by the learned potential PET-OMat, which gives 10.6 × 10⁻⁶/K for the mean coefficient, on a structure that the potential relaxed and DFT didn't. In our tests on smaller cells such a set typically missed a denser one's mean coefficient by 1%, and one time in ten by 4%.", "At 300 K the mean linear coefficient is 9.6 × 10⁻⁶/K. The mean coefficient is 5.3 at 100 K, 8.2 at 200 K, 10.3 at 400 K, 10.8 at 500 K, 11.2 at 700 K, 11.5 at 1000 K and 11.6 at 1300 K, and averages 11.0 from 300 to 1000 K. The modes and the stiffness are kept as at 0 K, so a real crystal's coefficient usually rises further when hot.", "At 300 K the coefficient is the mean Grüneisen parameter, 1.54, times the heat capacity, 2.81 J/(K cm³), over three times the bulk modulus, 150.7 GPa by Reuss's bound, all at the volume that zero-point motion gives at 0 K. The first two multiply to the thermal pressure coefficient, by which the pressure rises at fixed volume: 4.33 MPa/K. The full quasi-harmonic approximation, which lets the crystal soften as it swells, gives 10.2 × 10⁻⁶/K, and in insulators tends to overshoot. Here the full approximation takes each frequency as a straight line in the strain. In our test on seven cubic crystals, a fifth to a third of its rise over the first-order value came from that simplification.", "The lowest third of the modes, at 165 cm⁻¹ on average and with 55% of their kinetic energy on Mn, have a Grüneisen parameter of 2.26, and add 6.2 × 10⁻⁶/K to the mean coefficient. For the middle third (358 cm⁻¹, 73% on O) those are 1.09 and 2.5, and for the highest (741 cm⁻¹, 71% on O) 0.72 and 0.8. In our test, a finer set of wavevectors typically moved such a parameter by under 0.1, but by up to 0.4, and a frequency by up to 6%. No mode at these wavevectors has a negative Grüneisen parameter.", "Zero-point motion changes the static crystal's volume by +0.77%, and warming to 300 K by a further +0.55%, which makes 10.51 Å³ per atom. That takes the bulk modulus from the static crystal's 155.9 GPa to 147.0. The heat capacity at 300 K is 17.7 J/(K·mol of atoms) at constant volume, and 17.9 at constant pressure.", "The calculated modes' frequencies follow, in cm⁻¹ at the volume of 0 K, with each one's Grüneisen parameter under an even pressure in brackets. At q = (1/2, 1/2, 0): 2 × 54 (3.54), 2 × 67 (2.03), 2 × 72 (5.82), 2 × 89 (6.32), 2 × 94 (5.10), 2 × 99 (4.17), 2 × 103 (5.59), 2 × 106 (4.14), 2 × 113 (2.92), 2 × 116 (3.50), 2 × 121 (2.08), 2 × 126 (2.72), 2 × 135 (1.57), 2 × 138 (1.99), 2 × 142 (2.38), 2 × 149 (1.81), 2 × 152 (2.04), 2 × 158 (1.51), 2 × 163 (1.72), 2 × 165 (1.46), 2 × 174 (1.46), 2 × 176 (1.44), 2 × 179 (1.75), 2 × 183 (1.30), 2 × 185 (1.56), 2 × 196 (1.06), 2 × 199 (1.58), 2 × 202 (1.66), 2 × 203 (1.06), 2 × 207 (1.08), 2 × 213 (1.03), 2 × 218 (1.42), 2 × 225 (1.36), 2 × 232 (0.99), 2 × 234 (1.27), 2 × 237 (1.60), 2 × 238 (1.60), 2 × 240 (1.19), 2 × 245 (1.25), 2 × 250 (1.07), 2 × 254 (1.31), 2 × 258 (1.50), 2 × 261 (1.20), 2 × 270 (1.27), 2 × 274 (1.27), 2 × 280 (1.42), 2 × 281 (1.22), 2 × 285 (1.24), 2 × 294 (1.50), 2 × 294 (1.29), 2 × 306 (1.01), 2 × 308 (1.38), 2 × 311 (1.21), 2 × 314 (1.34), 2 × 320 (1.48), 2 × 323 (1.45), 2 × 328 (1.15), 2 × 332 (1.02), 2 × 339 (1.07), 2 × 341 (0.92), 2 × 348 (1.08), 2 × 353 (1.16), 2 × 363 (1.10), 2 × 373 (0.90), 2 × 376 (0.94), 2 × 381 (1.03), 2 × 392 (1.01), 2 × 398 (0.85), 2 × 405 (0.71), 2 × 413 (0.96), 2 × 420 (1.03), 2 × 428 (0.86), 2 × 435 (0.79), 2 × 448 (0.67), 2 × 455 (0.66), 2 × 456 (0.92), 2 × 463 (0.77), 2 × 470 (0.63), 2 × 477 (0.78), 2 × 481 (0.68), 2 × 485 (0.71), 2 × 493 (0.54), 2 × 499 (0.64), 2 × 514 (0.64), 2 × 526 (0.75), 2 × 533 (0.72), 2 × 539 (0.84), 2 × 545 (0.62), 2 × 555 (0.76), 2 × 559 (0.66), 2 × 572 (0.64), 2 × 582 (0.53), 2 × 592 (0.64), 2 × 603 (0.59), 2 × 604 (0.62), 2 × 622 (0.64), 2 × 781 (0.98), 2 × 784 (0.93), 2 × 806 (0.88), 2 × 811 (0.81), 2 × 818 (0.90), 2 × 823 (0.88), 2 × 831 (0.80), 2 × 836 (0.89), 2 × 843 (0.79), 2 × 845 (0.76), 2 × 850 (0.86), 2 × 856 (0.71), 2 × 859 (0.71), 2 × 862 (0.84), 2 × 874 (0.77), 2 × 876 (0.75), 2 × 889 (0.79), 2 × 895 (0.80), 2 × 902 (0.77), 2 × 924 (0.76), 2 × 934 (0.75), 2 × 966 (0.73), 2 × 977 (0.71), 2 × 994 (0.72). Here q is in the reciprocal axes of the conventional cell.", "In DFT the crystal is stable at the wavevectors that were calculated, near the volume that zero-point motion gives it, and hasn't been tested elsewhere. It is stable throughout the zone in the learned potential PET-OMat, on a structure that the potential relaxed and DFT didn't. Left out are defects, melting and other changes of phase, and any anharmonicity beyond the modes' shift with strain. The spins keep their order at 0 K, so what its loss does to the volume, which makes Invar and other magnets shrink, is left out too."], "on_the_method": {"caveats": ["The wavevectors were chosen by the learned potential PET-OMat, which gives 10.6 × 10⁻⁶/K for the mean coefficient, on a structure that the potential relaxed and DFT didn't. In our tests on smaller cells such a set typically missed a denser one's mean coefficient by 1%, and one time in ten by 4%.", "For the middle third (358 cm⁻¹, 73% on O) those are 1.09 and 2.5, and for the highest (741 cm⁻¹, 71% on O) 0.72 and 0.8. In our test, a finer set of wavevectors typically moved such a parameter by under 0.1, but by up to 0.4, and a frequency by up to 6%."]}}, "run_times": {"this_calculation": ["The learned potential PET-OMat, relaxation, and quasi-harmonic phonons in supercells (80-atom unit cell): 2.8 min on 16 vCPUs (AMD EPYC).", "r²SCAN+U single point, 180 runs (spin-polarised): from 25 s (80 atoms, 3×3×3 k-mesh) to 21 min (160 atoms, 18 k-points) on 16 vCPUs, summing to 15 h.", "Together these used 248 vCPU-hours."]}}